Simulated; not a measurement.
{"formula": "KB3N2H12", "space_group": "Cmcm", "property": "elastic stiffness", "method": {"name": "r²SCAN, from the stresses under small strains with the atoms relaxed, at 0 K", "program": "dft", "known_error": "In our tests of r²SCAN on semiconductors and insulators without moments, the bulk modulus was typically 6% from the measured one (167 crystals), and the shear modulus 4%, mostly too high (57)."}, "notes": ["The remaining notes are on the crystal's structure and ground state.", "The gap in r²SCAN is typically 20 to 30% too narrow, by our tests."], "caution": "Some of these results are doubtful; see the notes after them.", "values": {"bulk_modulus_GPa": null, "shear_modulus_GPa": null, "young_modulus_GPa": null, "poisson_ratio": null, "elastically_stable": null, "elastic_constants_GPa": null, "density_g_per_cm3": 1.03}, "structure": {"cell": {"a": 5.132, "b": 7.313, "c": 19.092}, "sites": [["K", "4a", 0, 0, 0], ["B", "4c", 0, 0.273, 0.25], ["B", "8f", 0, 0.2678, 0.1132], ["N", "8f", 0, 0.3925, 0.1811], ["H", "8f", 0, 0.1068, 0.1303], ["H", "8g", 0.1967, 0.1813, 0.25], ["H", "16h", 0.157, 0.4777, 0.1804], ["H", "16h", 0.195, 0.2956, 0.0779]], "relaxed_in": "r²SCAN", "starting_structure": "a measured one from the Crystallography Open Database"}, "ground_state": {"method": "r²SCAN", "program": "dft", "energy_above_hull_meV_per_atom": 67, "magnetic_order": "none"}, "notes_on_the_results": {"notes": ["A strain of about 1% moves atoms by up to 1.46 Å, and that cell ends about 13 meV per atom below the relaxed crystal. So the crystal is unstable, or only a small barrier keeps it from a lower structure, and there are no reliable elastic constants. Atoms of the site H4, counting that element's sites in the structure's order, move furthest, one of them roughly along [1−10], under the strain ε₂ = −1%, ε₅ = +1.5% (x along a and y in the plane of a and b).", "A linear fit to the stresses all the same gives, in GPa, C₁₁ = 10.2, C₁₂ = 8.2, C₁₃ = 5.2, C₂₂ = 18.3, C₂₃ = 3.6, C₃₃ = 41.3, C₄₄ = 11.7, C₅₅ = 4.0, C₆₆ = 14.8 (atoms relaxed under strains of about 1%, x along a and y in the plane of a and b). Hill's mean of those gives a bulk modulus of 10.4 GPa and a shear modulus of 7.6 GPa. These numbers may be far off, and don't count as results.", "That fit includes the lower structure's stress, so its numbers aren't this crystal's.", "The remaining notes are on the crystal's structure and ground state.", "Its volume ends 7% larger and its cell's a ends 9% longer than in the measured structure from which it began, which is beyond the usual error."]}, "run_times": {"this_property": ["r²SCAN relaxation in a fixed cell for the elastic constants, 6 runs (36 atoms, 48 k-points): from 10 s (5 steps) to 34 s (13 steps) on 16 vCPUs (AMD EPYC), summing to 2.2 min."]}}